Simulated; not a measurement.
{"formula": "KFeF4", "space_group": "Cmcm", "property": "orbital make-up of the electronic states", "method": {"name": "r²SCAN+U (U = 2.5 eV on Fe), with Löwdin's projections of the states", "program": "our DFT code", "known_error": "In our tests on eleven compounds of Cr to Ni, VASP's U, which acts on other orbitals than our DFT code's, gave the d states 1 to 9 points more of the valence edge, in one made the lowest empty state another band's, and moved the d states' centre up by up to 0.4 eV and the anion's p down by up to 0.6 in the five where those were compared, while another choice of orbitals often changes a share by 10 to 60% of itself."}, "notes": ["Our DFT code projects the states on free atoms' orbitals, made orthogonal by Löwdin's method, and our own script averages over energy, so counts and shares are approximate.", "A shell's centre is the mean energy of the middle 80% of its filled states, over all its element's atoms, and its marks are the means around their 10% and 90% points. Its count includes its share of the bonds, so a formally empty shell has one too.", "What a shell has below the lowest energy that is counted, as in the 2s bands of N, O and F, is left out, so its count can be short.", "Energies are from the valence-band top, and states are counted down to −12 eV, or −17 for K 3p. A shell may have gaps between its marks, so its centre is a mean and needn't be a level. Weight in a distant band can pull a mark far out, and the centre too.", "The U lowers the filled states of the shell that it acts on and raises the empty ones, so these figures depend on its size.", "The shares of the highest filled and the lowest empty state are means over any states that are degenerate with them. Those within 0.3 eV can differ, since a flatter band nearby can outweigh that state.", "The rest of the states lies in shells that aren't named, such as most elements' outer s, or in no orbital, as between the atoms. Most metals' empty p shells aren't projected on, so their neighbours' counts and shares take in part of that weight.", "The remaining notes are on the crystal's structure and ground state.", "In our tests on five chlorides and bromides, the gap in r²SCAN with a U was up to 1.5 eV too narrow. We have tested no fluoride, whose gap may be several eV too narrow.", "r²SCAN+U can choose the wrong magnetic order, or give one to a crystal that really has none."], "structure": {"cell": {"a": 3.942, "b": 12.135, "c": 7.661}, "sites": [["K", "4c", 0, 0.2712, 0.25], ["Fe", "4a", 0, 0, 0], ["F", "4b", 0, 0.5, 0], ["F", "4c", 0, 0.0379, 0.25], ["F", "8f", 0, 0.1518, 0.5508]], "relaxed_in": "r²SCAN+U (U = 2.5 eV on Fe)", "starting_structure": "a calculated one from the Materials Project"}, "values": {"filled_shells": {"K 3p": {"electrons_per_atom": 6.0, "centre_eV": -9.74, "lower_mark_eV": -9.8, "upper_mark_eV": -9.7}, "Fe 3d": {"electrons_per_atom": 5.5, "centre_eV": -5.13, "lower_mark_eV": -6.5, "upper_mark_eV": -1.3}, "F 2p": {"electrons_per_atom": 5.7, "centre_eV": -2.15, "lower_mark_eV": -4.6, "upper_mark_eV": -1.0}}, "shares_within_0.3_eV_of_the_valence_band_top_percent": {"F 2p": 70, "Fe 3d": 27, "the rest": 3}, "shares_within_0.3_eV_of_the_conduction_band_bottom_percent": {"Fe 3d": 92, "F 2p": 8, "the rest": 1}, "shares_of_the_highest_filled_state_percent": {"F 2p": 72, "Fe 3d": 25, "the rest": 2}, "shares_of_the_lowest_empty_state_percent": {"Fe 3d": 94, "F 2p": 6, "the rest": 1}}, "ground_state": {"method": "r²SCAN+U", "program": "our DFT code", "energy_above_hull_meV_per_atom": 0, "magnetic_order": "antiferromagnetic"}, "notes_on_the_results": {"notes": ["The highest energy at which K 3p holds most of the states is −9.62 eV, and the next band begins 2.75 eV above that."]}, "run_times": {"this_property": ["Our DFT code, r²SCAN+U single point with density of states (24 atoms, 4×4×4 k-mesh, 576-point k-mesh for the density of states, spin-polarised): 67 s on 16 vCPUs (AMD EPYC)."]}}